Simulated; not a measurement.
{"case": "P in place of Si at the interface of NiSi₂(111) on Si(111), type A", "method": "The results below are calculated by density functional theory, and not measured. Each follows the name of its functional. The learned potential PET-MAD relaxed 193 starting structures. From its lowest and displacements of the best, r²SCAN in our DFT code (PAW, 500 eV, Gaussian smearing of 0.1 eV) relaxed 17 to 0.02 eV/Å on a shifted 3×3 k-mesh, and gave the listed sites' values on 6×6. The slab has a dipole correction. Its two ends are held, at the distance that PET-MAD's relaxation or else the clean cell gave, unless r²SCAN's stress across it was over 0.3 GPa and so reset that. HSE06, also in our DFT code, ran on the whole cell at r²SCAN's structures. Its value is its difference from r²SCAN on 4×4, added to r²SCAN's. Taking that on 3×3 instead moves the energies and shifts that are given by up to 0.06 eV. For 1 of HSE06's sites our DFT code warned that a state with a gap or unpaired electrons might lie lower, which wasn't pursued. Band edges are the bulk crystal's in the same functional, placed in the cell by the potential at its atoms. For the lower density, only each region's lowest site, and any undistorted rival of a distorted one, were relaxed again by r²SCAN in a wider cell, with spin where they had it and values on 3×3. The meshes leave a change of under about 0.03 eV between the densities unresolved. A site has spin only where a moment is given. Nothing has spin–orbit coupling.", "check_against_measurements": "This method failed its check against measurements: r²SCAN missed 14 segregation and partition energies at silicides and germanides by 0.46 eV (root mean square), against 0.28 eV for guessing zero, though nearly all of those rest on one study each and about half weren't at equilibrium. Its shifts at the lowest site missed 22 measured changes in the effective barrier, mostly at unknown densities of dopant, by 0.26 eV, against 0.29 eV for guessing no change, and had the right sign for only 11 of the 15 that were 0.1 eV or more. No measurement tested the segregation energy from the semiconductor's interior, which site is lowest, the barriers themselves, or any value in HSE06 or at the lower density.", "numerical_checks": "In 24 cases at contacts, r²SCAN single points in VASP came within 0.08 eV of our DFT code's for one segregation energy each and any shift, and a finer k-mesh moved those by up to 0.04 eV. A longer search found no lower site for that energy but for a form of Se in Si that only a dense sheet can take. A slab thinner by a fifth moved four dopants' energies at one contact by up to 0.07 eV from the semiconductor's interior and 0.13 eV from the metal's.", "limits": "This is one ordered interface at 0 K, with one dopant atom in each cell. It has no steps, dislocations, vacancies, clusters or second phases, which can dominate a real sample, and nothing tests whether so much of the dopant would dissolve.", "interface": "Calculated figures here are r²SCAN's, unless another method is named. NiSi₂ (fluorite type, space group Fm-3m, with a = 5.39 Å before straining) is laid with its (111) face on Si(111), and its [1 0 −1] direction along the semiconductor's [1 0 −1]. The semiconductor has r²SCAN's own lattice, and the contact is strained to fit it, by +1.1% both along that direction and across it. That leaves it under a mean tension of 2.3 GPa, which a relaxed film lacks. That stress lowers a dopant's energy inside the contact by about 0.07 eV for each 5 Å³ that it adds, and does the opposite for one that shrinks the crystal. The Si ends in a plane of 4 Si. The next plane has 4 Si, and the one over it 4 Ni. The bonds from the semiconductor to the contact, up to 1.2 times the sum of the covalent radii, are 4 Si–Si of 2.34 Å. In type A the two crystals have the same orientation. Each Ni atom at the interface has seven Si neighbours. The slab has 29 Å of the semiconductor under 14 Å of the contact. The contact's far face is held on the strained crystal's sites, and is bare. Hydrogen closes every bond of the semiconductor's far face. The learned potential PET-MAD searched over where each crystal ends and how the two lie, with single atoms of Ni and Si added or removed, and r²SCAN relaxed 3 of its lowest structures. The lowest of those was taken. Short anneals with that potential then found no lower arrangement of the same atoms. The search may have missed a lower structure, and kept only abrupt ones, so any mixing or further reaction of the two crystals is left out. The structure wasn't compared with a measured one.", "definitions": "The segregation energy is that of the cell with P on the lowest site found at the interface, less that with it on the lowest found in one side's interior, both in place of Si. It is negative where the dopant prefers the interface, which reaches from about 4.5 Å under the boundary to 3.4 Å over it. The boundary is the height at which Si, below, meets NiSi₂. The energies in sites count from that lowest site at the interface. Every cell is neutral and has one dopant, so in an interior too the dopants form a sheet. Its carriers can pass to the other side, 1 to 2 nm away, so that reference isn't a bulk crystal's at a set Fermi level. The shift is the doped cell's barrier for electrons less the clean cell's, from the electrostatic potential at the deep atoms of each side, so that it includes any band bending in the first 1 to 2 nm. The barrier for holes changes by as much the other way. A barrier lies between the Fermi level and a band edge of bulk Si, and is negative where the Fermi level is in that band. P was also tried in place of Ni or as an interstitial, with DFT only where the potential put that near the lowest. Sites that replace different atoms are compared at the chemical potentials that the crystals Si and NiSi₂ set.", "warnings": ["Some of these results are doubtful; see the notes after them."], "dopant_density_in_1e14_per_cm2": 1.95, "segregation_energy_eV": {"from the interior of Si": {"r2SCAN": -0.46, "HSE06": -0.56}, "from the interior of NiSi₂": {"r2SCAN": -0.78, "HSE06": -0.78}}, "electron_barrier_shift_eV": {"r2SCAN": -0.5, "HSE06": -0.66}, "lowest_site_at_the_interface": {"relaxed_in": "r2SCAN", "place": "the first atomic layer of Si", "sort": "in place of Si", "height_over_the_boundary_A": -1.2, "neighbours": "4 Si at 2.33 to 2.36 Å", "replaces_atom": 72}, "partition_energy_eV": {"inside NiSi₂ less inside Si": {"r2SCAN": 0.32, "HSE06": 0.22}}, "barriers_eV": {"r2SCAN": {"clean": {"for electrons": 0.53, "for holes": 0.25}, "doped": {"for electrons": 0.03, "for holes": 0.75}}, "HSE06": {"clean": {"for electrons": 0.71, "for holes": 0.44}, "doped": {"for electrons": 0.05, "for holes": 1.1}}}, "at_a_lower_density_in_r2SCAN": {"dopant_density_in_1e14_per_cm2": 0.49, "segregation_energy_eV": {"from the interior of Si": -0.5, "from the interior of NiSi₂": -0.95}, "electron_barrier_shift_eV": -0.15, "neighbours_at_the_interface": "4 Si at 2.33 to 2.34 Å"}, "sites": [{"relaxed_in": "r2SCAN", "place": "the interior of Si", "sort": "in place of Si", "height_over_the_boundary_A": -14.5, "neighbours": "4 Si at 2.33 to 2.38 Å", "replaces_atom": 36, "counts_as_the_interface": false, "energy_eV": {"r2SCAN": 0.46, "HSE06": 0.56}, "raises_the_upper_ends_levels_against_the_lowers_by_eV": {"r2SCAN": 0.6}}, {"relaxed_in": "r2SCAN", "place": "the sixth atomic layer of Si", "sort": "in place of Si", "height_over_the_boundary_A": -8.2, "neighbours": "4 Si at 2.33 to 2.38 Å", "replaces_atom": 40, "counts_as_the_interface": false, "energy_eV": {"r2SCAN": 0.4}, "raises_the_upper_ends_levels_against_the_lowers_by_eV": {"r2SCAN": 0.55}}, {"relaxed_in": "r2SCAN", "place": "the third atomic layer of Si", "sort": "in place of Si", "height_over_the_boundary_A": -4.3, "neighbours": "4 Si at 2.34 to 2.37 Å", "replaces_atom": 70, "counts_as_the_interface": true, "energy_eV": {"r2SCAN": 0.28, "HSE06": 0.33}, "electron_barrier_shift_eV": {"r2SCAN": -0.52, "HSE06": -0.7}}, {"relaxed_in": "r2SCAN", "place": "the second atomic layer of Si", "sort": "in place of Si", "height_over_the_boundary_A": -2.0, "neighbours": "4 Si at 2.32 to 2.38 Å", "replaces_atom": 71, "counts_as_the_interface": true, "energy_eV": {"r2SCAN": 0.02, "HSE06": 0.04}, "electron_barrier_shift_eV": {"r2SCAN": -0.53, "HSE06": -0.7}}, {"relaxed_in": "r2SCAN", "place": "the first atomic layer of Si", "sort": "in place of Si", "height_over_the_boundary_A": -1.2, "neighbours": "4 Si at 2.33 to 2.36 Å", "replaces_atom": 72, "counts_as_the_interface": true, "energy_eV": {"r2SCAN": 0.0, "HSE06": 0.0}, "electron_barrier_shift_eV": {"r2SCAN": -0.5, "HSE06": -0.66}}, {"relaxed_in": "r2SCAN", "place": "the first atomic layer of NiSi₂", "sort": "in place of Si", "height_over_the_boundary_A": 1.1, "neighbours": "1 Si at 2.27 Å and 3 Ni at 2.33 to 2.34 Å", "replaces_atom": 73, "counts_as_the_interface": true, "energy_eV": {"r2SCAN": 0.12}, "electron_barrier_shift_eV": {"r2SCAN": -0.15}}, {"relaxed_in": "r2SCAN", "place": "the interior of NiSi₂", "sort": "in place of Si", "height_over_the_boundary_A": 7.3, "neighbours": "4 Ni at 2.32 to 2.36 Å", "replaces_atom": 92, "counts_as_the_interface": false, "energy_eV": {"r2SCAN": 0.78, "HSE06": 0.78}}, {"relaxed_in": "r2SCAN", "place": "the interior of NiSi₂", "sort": "in place of Si", "height_over_the_boundary_A": 8.8, "neighbours": "4 Ni at 2.32 to 2.37 Å", "replaces_atom": 115, "counts_as_the_interface": false, "energy_eV": {"r2SCAN": 0.82}}], "change_in_an_electrons_potential_energy": {"about": "In r²SCAN, with the dopant on that lowest site: the median over the other atoms in slices of 4 Å, against the deep atoms of Si.", "height_over_the_boundary_A": [-30, -27, -22, -17, -14, -10, -6, -2, 2, 6, 10, 14], "eV": [0.0, 0.0, 0.0, 0.0, -0.01, -0.03, -0.05, 0.0, 0.37, 0.48, 0.5, 0.5]}, "structures": {"about": "Cartesian positions in Å, both relaxed in r²SCAN. The doped one has the lowest site at the interface, and began from PET-MAD's relaxed structure. Atoms count from 1.", "cell": [[7.6993, 0.0, 0.0], [-3.8496, 6.6678, 0.0], [0.0, 0.0, 59.6805]], "boundary_z": 38.21, "held_atoms": [1, 2, 8, 9, 15, 16, 22, 23, 29, 30, 31, 32, 117, 119, 120, 125, 127, 128, 133, 135, 136, 141, 143, 144], "clean": ["Si -1.917 3.330 7.995", "Si 0.008 4.442 8.755", "Si 0.009 4.441 11.109", "Si 1.934 5.553 11.896", "Si 1.935 5.552 14.252", "Si -3.840 6.664 15.038", "Si -3.839 6.663 17.395", "Si -3.842 6.665 7.995", "Si 1.932 1.108 8.755", "Si 1.934 1.107 11.109", "Si 3.859 2.219 11.896", "Si 3.860 2.219 14.252", "Si -1.915 3.330 15.038", "Si -1.914 3.330 17.395", "Si 1.932 3.331 7.995", "Si 3.857 4.442 8.754", "Si 3.859 4.441 11.109", "Si -1.916 5.553 11.896", "Si -1.915 5.552 14.252", "Si 0.010 6.664 15.038", "Si 0.011 6.664 17.395", "Si 0.008 6.664 7.995", "Si 5.782 1.108 8.755", "Si 5.784 1.107 11.109", "Si 0.009 2.219 11.896", "Si 0.010 2.218 14.252", "Si 1.935 3.330 15.038", "Si 1.936 3.330 17.395", "H -1.917 3.330 6.500", "H -3.842 6.665 6.500", "H 1.932 3.330 6.500", "H 0.008 6.664 6.500", "Si 1.935 1.107 18.181", "Si 1.936 1.107 20.538", "Si 3.861 2.218 21.324", "Si 3.862 2.218 23.681", "Si -1.913 3.329 24.467", "Si -1.912 3.329 26.825", "Si 0.013 4.441 27.611", "Si 0.014 4.440 29.968", "Si 1.938 5.552 30.753", "Si 0.011 4.441 18.181", "Si 0.012 4.441 20.538", "Si 1.936 5.552 21.324", "Si 1.937 5.552 23.681", "Si -3.837 6.663 24.467", "Si -3.837 6.663 26.825", "Si 1.937 1.107 27.610", "Si 1.939 1.106 29.968", "Si 3.863 2.218 30.753", "Si 5.785 1.107 18.181", "Si 5.786 1.107 20.538", "Si 0.011 2.218 21.324", "Si 0.012 2.218 23.681", "Si 1.937 3.329 24.467", "Si 1.938 3.329 26.825", "Si 3.862 4.441 27.610", "Si 3.863 4.440 29.968", "Si -1.912 5.552 30.753", "Si 3.860 4.441 18.181", "Si 3.861 4.441 20.538", "Si -1.914 5.552 21.324", "Si -1.912 5.552 23.681", "Si 0.012 6.663 24.467", "Si 0.013 6.663 26.825", "Si 5.787 1.107 27.610", "Si 5.788 1.106 29.968", "Si 0.013 2.218 30.753", "Si 1.939 5.551 33.111", "Si -3.836 6.663 33.896", "Si -3.832 6.661 36.256", "Si 1.942 1.105 37.035", "Si 1.973 1.087 39.379", "Si 3.864 2.217 33.111", "Si -1.912 3.329 33.896", "Si -1.907 3.327 36.256", "Si 0.017 4.439 37.035", "Si 0.048 4.421 39.379", "Si -1.911 5.551 33.111", "Si 0.013 6.663 33.896", "Si 0.018 6.661 36.256", "Si 5.791 1.105 37.035", "Si 5.822 1.087 39.379", "Si 0.014 2.218 33.111", "Si 1.938 3.329 33.896", "Si 1.943 3.327 36.256", "Si 3.866 4.439 37.035", "Ni -1.877 5.532 40.201", "Si -1.860 5.523 42.435", "Si 1.974 3.309 40.756", "Ni -3.786 6.634 43.185", "Si -3.802 6.644 45.497", "Si 0.060 4.414 43.909", "Ni 0.047 2.198 40.202", "Si 0.064 2.189 42.435", "Si 0.049 6.643 40.756", "Ni -1.861 3.300 43.185", "Si -1.877 3.310 45.497", "Si 1.985 1.080 43.909", "Ni 1.972 5.532 40.202", "Si 1.989 5.523 42.435", "Si -1.876 3.309 40.756", "Ni 0.064 6.634 43.185", "Si 0.048 6.644 45.497", "Si 3.910 4.414 43.909", "Ni 3.897 2.198 40.201", "Si 3.914 2.189 42.435", "Si -3.801 6.642 40.756", "Ni 1.989 3.301 43.185", "Si 1.973 3.310 45.497", "Si 5.835 1.080 43.909", "Si 3.898 4.421 39.379", "Ni 5.818 1.090 46.246", "Si 5.796 1.103 48.575", "Si -1.885 5.537 47.013", "Ni 3.867 2.217 49.332", "Si 3.862 2.220 51.662", "Si -3.835 6.663 50.129", "Ni 1.937 3.331 52.422", "Si 5.787 1.108 53.181", "Ni 3.893 4.424 46.246", "Si 3.871 4.437 48.575", "Si 0.040 2.203 47.013", "Ni 1.942 5.551 49.332", "Si 1.937 5.554 51.662", "Si -1.910 3.330 50.129", "Ni 0.012 6.665 52.422", "Si 3.862 4.442 53.181", "Ni 1.968 1.090 46.246", "Si 1.947 1.103 48.575", "Si 1.964 5.537 47.013", "Ni 0.017 2.217 49.332", "Si 0.013 2.220 51.662", "Si 0.015 6.663 50.129", "Ni -1.912 3.331 52.422", "Si 1.937 1.108 53.181", "Ni 0.044 4.424 46.246", "Si 0.022 4.437 48.575", "Si 3.889 2.203 47.013", "Ni -1.908 5.551 49.332", "Si -1.912 5.554 51.662", "Si 1.940 3.330 50.129", "Ni -3.837 6.665 52.422", "Si 0.012 4.442 53.181"], "doped": ["Si -1.917 3.330 8.011", "Si 0.008 4.442 8.771", "Si 0.015 4.438 11.126", "Si 1.940 5.549 11.914", "Si 1.946 5.545 14.271", "Si -3.829 6.656 15.057", "Si -3.823 6.653 17.415", "Si -3.842 6.665 8.011", "Si 1.932 1.108 8.771", "Si 1.940 1.104 11.126", "Si 3.865 2.215 11.913", "Si 3.870 2.211 14.270", "Si -1.904 3.322 15.057", "Si -1.899 3.319 17.414", "Si 1.932 3.331 8.011", "Si 3.857 4.442 8.770", "Si 3.865 4.438 11.125", "Si -1.910 5.549 11.913", "Si -1.904 5.545 14.270", "Si 0.021 6.656 15.057", "Si 0.026 6.653 17.415", "Si 0.008 6.664 8.011", "Si 5.782 1.108 8.771", "Si 5.789 1.104 11.126", "Si 0.015 2.215 11.913", "Si 0.021 2.211 14.270", "Si 1.946 3.322 15.057", "Si 1.951 3.319 17.415", "H -1.917 3.330 6.516", "H -3.842 6.665 6.516", "H 1.932 3.330 6.516", "H 0.008 6.664 6.516", "Si 1.951 1.097 18.202", "Si 1.957 1.094 20.560", "Si 3.882 2.205 21.346", "Si 3.887 2.202 23.703", "Si -1.888 3.312 24.493", "Si -1.885 3.312 26.853", "Si 0.043 4.425 27.633", "Si 0.049 4.424 29.992", "Si 1.971 5.532 30.797", "Si 0.026 4.430 18.201", "Si 0.031 4.427 20.558", "Si 1.957 5.539 21.343", "Si 1.961 5.535 23.700", "Si -3.814 6.646 24.487", "Si -3.810 6.645 26.843", "Si 1.965 1.089 27.627", "Si 1.970 1.087 29.982", "Si 3.895 2.198 30.766", "Si 5.801 1.097 18.201", "Si 5.806 1.094 20.558", "Si 0.031 2.205 21.345", "Si 0.035 2.202 23.703", "Si 1.961 3.313 24.487", "Si 1.964 3.312 26.844", "Si 3.887 4.424 27.633", "Si 3.892 4.423 29.991", "Si -1.880 5.533 30.767", "Si 3.876 4.430 18.201", "Si 3.881 4.427 20.558", "Si -1.893 5.538 21.345", "Si -1.889 5.534 23.703", "Si 0.037 6.646 24.487", "Si 0.040 6.645 26.843", "Si 5.815 1.086 27.633", "Si 5.820 1.082 29.992", "Si 0.046 2.199 30.766", "Si 1.975 5.529 33.168", "Si -3.784 6.650 33.916", "Si -3.798 6.639 36.272", "P 1.975 1.084 37.055", "Si 1.998 1.074 39.388", "Si 3.904 2.197 33.120", "Si -1.876 3.306 33.916", "Si -1.874 3.305 36.269", "Si 0.032 4.406 37.093", "Si 0.077 4.409 39.423", "Si -1.875 5.524 33.121", "Si 0.034 6.649 33.916", "Si 0.051 6.640 36.273", "Si 5.826 1.104 37.093", "Si 5.850 1.070 39.423", "Si 0.045 2.198 33.120", "Si 1.975 3.288 33.917", "Si 1.976 3.306 36.273", "Si 3.919 4.406 37.092", "Ni -1.851 5.534 40.195", "Si -1.845 5.523 42.441", "Si 2.001 3.297 40.794", "Ni -3.771 6.628 43.202", "Si -3.795 6.642 45.513", "Si 0.074 4.405 43.921", "Ni 0.086 2.179 40.200", "Si 0.084 2.180 42.445", "Si 0.079 6.627 40.795", "Ni -1.846 3.295 43.175", "Si -1.870 3.308 45.500", "Si 2.001 1.073 43.924", "Ni 2.001 5.517 40.221", "Si 2.004 5.517 42.460", "Si -1.850 3.296 40.767", "Ni 0.080 6.627 43.203", "Si 0.055 6.642 45.514", "Si 3.927 4.406 43.920", "Ni 3.912 2.177 40.196", "Si 3.924 2.180 42.442", "Si -3.776 6.629 40.794", "Ni 2.004 3.295 43.202", "Si 1.979 3.309 45.514", "Si 5.851 1.076 43.921", "Si 3.922 4.409 39.423", "Ni 5.824 1.092 46.252", "Si 5.795 1.107 48.580", "Si -1.880 5.536 47.018", "Ni 3.865 2.218 49.335", "Si 3.862 2.220 51.662", "Si -3.836 6.665 50.132", "Ni 1.937 3.331 52.422", "Si 5.787 1.108 53.181", "Ni 3.902 4.421 46.252", "Si 3.871 4.438 48.579", "Si 0.045 2.202 47.019", "Ni 1.940 5.553 49.332", "Si 1.937 5.554 51.662", "Si -1.911 3.331 50.133", "Ni 0.012 6.665 52.422", "Si 3.862 4.442 53.181", "Ni 1.974 1.089 46.254", "Si 1.945 1.105 48.582", "Si 1.970 5.536 47.014", "Ni 0.016 2.218 49.336", "Si 0.013 2.220 51.662", "Si 0.014 6.665 50.133", "Ni -1.912 3.331 52.422", "Si 1.937 1.108 53.181", "Ni 0.047 4.420 46.251", "Si 0.019 4.437 48.580", "Si 3.894 2.202 47.018", "Ni -1.909 5.553 49.335", "Si -1.912 5.554 51.662", "Si 1.938 3.332 50.132", "Ni -3.837 6.665 52.422", "Si 0.012 4.442 53.181"]}, "notes_on_the_results": {"warnings": ["In r²SCAN the Fermi level of the doped cell lies at or past a band edge of Si. Carriers then limit the shift, which depends on the method's gap and the slab's thickness.", "In r²SCAN the segregation energy from NiSi₂ changes by −0.17 eV at the lower density, so the main value isn't a lone dopant's."]}, "run_times": ["r²SCAN relaxation in our DFT code, 18 runs (144 atoms): 122 to 347 s each on 16 vCPUs (AMD EPYC).", "search of the dopant's sites with the learned potential PET-MAD (144 atoms): 438 s on 16 vCPUs (AMD EPYC).", "r²SCAN single point in our DFT code, 24 runs (144 atoms): 71 to 458 s each on 16 vCPUs (AMD EPYC).", "HSE06 single point in our DFT code, 12 runs (144 atoms): 208 to 615 s each on 32 vCPUs (AMD EPYC).", "r²SCAN relaxation in our DFT code, 4 runs (576 atoms): 487 to 2,182 s each on 60 vCPUs (AMD EPYC, Intel Xeon).", "r²SCAN single point in our DFT code, 4 runs (576 atoms): 626 to 1,629 s each on 60 vCPUs (AMD EPYC, Intel Xeon).", "r²SCAN band edges of a bulk crystal in our DFT code, 2 runs (2 atoms): 5 s each on 16 vCPUs (AMD EPYC).", "HSE06 band edges of a bulk crystal in our DFT code (2 atoms): 7 s on 16 vCPUs (AMD EPYC)."]}